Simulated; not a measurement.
{"formula": "InRuO4", "space_group": "P2/c", "property": "lattice thermal conductivity", "of": {"temperature_K": 600}, "method": {"name": "the phonons' Boltzmann equation with three-phonon, four-phonon and isotope scattering but none by spins, and wave-like tunnelling between branches, on forces from r²SCAN", "program": "The DFT code, phono3py 4.13 and FourPhonon 1.3, with our own scripts for the force constants", "known_error": "In our test of r²SCAN near 300 K on 44 crystals that are bonded in three dimensions, it lay typically 13% above single crystals' measured values and 50% above polycrystals', and one in ten was off by a factor of 2. None of those was a metal or a magnet, or held hydrogen."}, "notes": ["The crystal is taken as perfectly ordered, and any mixing of its elements on one kind of site, as in a solid solution, would usually lower the conductivity, and greatly if their masses differ widely.", "The conductivity is a mean over directions, for the perfect lattice as it is at 0 K, whether or not that survives to this temperature.", "The force constants were fitted to the forces in 118 randomly displaced supercells, with Born charges found by perturbation theory with PBEsol+U, on the crystal as relaxed in that, with a U of 3.5 eV on Ru.", "The forces are those of the antiferromagnetic state that was calculated, at 0 K. Heat that the spins carry is left out, and so is their scattering of phonons. That scattering would lower the lattice's part, above all where the spins are disordered. In our test at 300 K, MnF₂, MnO and MnTe, and NiO and Fe₂O₃ with a U, came out at 0.7 to 1.4 times their measured conductivities, but Cr₂O₃ at 3.4 times.", "The strongest bonds set the cubic forces' share, which says little of a loosely held atom.", "The carriers' medians are weighted by the heat that each mode carries, and that of the free path needn't be the product of the other two. These medians follow whichever modes still carry the heat, so more scattering can raise them.", "Branches are counted from the lowest at each wavevector.", "The phonons' mesh has 729 wavevectors, and a listed mode's share of the heat is that of all its equivalent wavevectors together. The modes nearest Γ also stand for the longer waves that the mesh misses, so their shares, and those of the lowest frequencies, depend on the mesh.", "Tunnelling between branches is in the conductivity, and is left out of the shares of the heat and of the medians.", "The heat capacity and the diffusivity too are the vibrations' alone.", "Wavevectors q are in the reciprocal axes of the conventional cell.", "The remaining notes are on the crystal's structure and ground state.", "r²SCAN can choose the wrong magnetic order, or give one to a crystal that really has none."], "caution": "The crystal's structure or ground state is in some doubt; see the notes after the results.", "structure": {"cell": {"a": 4.688, "b": 5.74, "c": 5.197, "beta": 92.83}, "sites": [["In", "2e", 0, 0.1725, 0.25], ["Ru", "2f", 0.5, 0.6535, 0.25], ["O", "4g", 0.2465, 0.1241, 0.6017], ["O", "4g", 0.2838, 0.3986, 0.0581]], "relaxed_in": "r²SCAN", "starting_structure": "a calculated one from the Open Quantum Materials Database"}, "values": {"conductivity_W_per_m_K": 6.5, "conductivity_by_axis_W_per_m_K": {"a": 6.1, "b": 5.5, "c": 7.9}, "isotopically_pure_conductivity_W_per_m_K": 6.5, "conductivity_in_100_nm_grains_W_per_m_K": 4.7, "conductivity_by_axis_within_one_100_nm_grain_W_per_m_K": {"a": 4.5, "b": 3.9, "c": 5.6}, "frequency_below_which_heat_is_carried_in_100_nm_grains_cm-1": {"50%": 91, "90%": 262}, "percent_of_heat_by_the_lowest_three_branches_in_100_nm_grains": 67, "lattice_thermal_diffusivity_mm2_per_s": 2.0, "isochoric_heat_capacity_MJ_per_m3_K": 3.29, "heat_carriers": {"median_free_path_nm": 26, "median_speed_km_per_s": 3.1, "median_lifetime_ps": 7.7, "percent_of_heat_capacity_that_carries_half_the_heat": 0.95}, "frequency_below_which_heat_is_carried_cm-1": {"50%": 74, "90%": 203}, "percent_of_heat_by_frequency_cm-1": {"0 to 50": 30, "50 to 100": 38, "100 to 150": 15, "150 to 200": 7, "200 to 250": 3, "250 to 300": 2, "300 to 350": 1, "over 350": 5}, "percent_of_heat_by_branch": {"1": 30, "2": 22, "3": 25, "4": 2, "5": 3, "6": 2, "7 to 36": 16}, "modes_that_carry_the_most_heat": [{"branch": 3, "at": "q = (0, 0, 1/9)", "equivalent_wavevectors": 2, "frequency_cm-1": 50, "speed_km_per_s": 6.8, "lifetime_ps": 31, "percent_of_heat": 3.5}, {"branch": 3, "at": "q = (1/9, 0, 0)", "equivalent_wavevectors": 2, "frequency_cm-1": 48, "speed_km_per_s": 5.9, "lifetime_ps": 28, "percent_of_heat": 2.8}, {"branch": 3, "at": "q = (0, 1/9, 1/9)", "equivalent_wavevectors": 4, "frequency_cm-1": 64, "speed_km_per_s": 6.3, "lifetime_ps": 14, "percent_of_heat": 2.3}, {"branch": 3, "at": "q = (0, 1/9, 0)", "equivalent_wavevectors": 2, "frequency_cm-1": 40, "speed_km_per_s": 6.1, "lifetime_ps": 30, "percent_of_heat": 2.3}, {"branch": 1, "at": "q = (0, 1/9, 0)", "equivalent_wavevectors": 2, "frequency_cm-1": 22, "speed_km_per_s": 3.4, "lifetime_ps": 80, "percent_of_heat": 2.0}, {"branch": 1, "at": "q = (0, 1/9, 1/9)", "equivalent_wavevectors": 4, "frequency_cm-1": 32, "speed_km_per_s": 3.3, "lifetime_ps": 44, "percent_of_heat": 1.9}, {"branch": 1, "at": "q = (1/9, 1/9, 0)", "equivalent_wavevectors": 4, "frequency_cm-1": 28, "speed_km_per_s": 2.6, "lifetime_ps": 57, "percent_of_heat": 1.7}, {"branch": 2, "at": "q = (0, 0, 1/9)", "equivalent_wavevectors": 2, "frequency_cm-1": 27, "speed_km_per_s": 3.8, "lifetime_ps": 49, "percent_of_heat": 1.7}], "heat_capacity_weighted_anharmonic_linewidth_percent_of_frequency": 2.5, "cubic_forces_at_classical_thermal_displacements_percent_of_harmonic": 21, "four_phonon_percent_of_heat_carrying_phonons_scattering": 8, "tunnelling_percent_of_conductivity": 7}, "ground_state": {"method": "r²SCAN", "program": "dft", "energy_above_hull_meV_per_atom": 0, "magnetic_order": "antiferromagnetic"}, "notes_on_the_results": {"notes": ["The conductivity would be 8% higher without four-phonon scattering, and unchanged in the relaxation-time approximation.", "Our own correction for the longest sound waves, which phono3py's mesh samples poorly, gives 12% of the conductivity.", "The grains' walls are taken to scatter every phonon. The conductivity in grains includes 0.45 W/(m K) of tunnelling, which was calculated again with the walls' scattering added to the modes' widths. The values by axis within one grain include tunnelling.", "Tunnelling isn't calculated again for the mean values without four-phonon scattering and with one isotope of each element, but is held at 0.45 W/(m K).", "By the fitted force constants, the lowest optical mode at Γ is 125 cm⁻¹, moving the atoms mostly along a, with 85% of its kinetic energy on In; and the lowest mode of the waves that double the cell, at q = (1/2, 1/2, 0), is 74 cm⁻¹, with 63% of its kinetic energy on In and 27% on Ru. A mode can be low because its atoms are heavy, so these shares needn't show which atom is held most loosely.", "A separate calculation of its harmonic spectrum, by frozen waves, found no imaginary mode at its own wavevectors.", "The remaining notes are on the crystal's structure and ground state.", "Without a U, the gap in r²SCAN of a compound with moments on an open d shell can be several times too narrow.", "The ground state leaves out spin–orbit coupling, which is strong on Ru, and can change or remove the moments, and with them the order and any gap."]}, "run_times": {"this_property": ["Drawing of randomly displaced supercells: 2 s on 4 vCPUs (AMD EPYC).", "r²SCAN single point, 122 runs (spin-polarised): from 11 s (36 atoms, 16 k-points) to 52 s (60 atoms, 3×3×3 k-mesh) on 16 vCPUs (AMD EPYC), summing to 42 min.", "PBEsol+U single point, 3 runs (12 atoms, spin-polarised): from 13 s (72 k-points) to 36 s (288 k-points) on 4 vCPUs (AMD EPYC), summing to 81 s.", "PBEsol+U relaxation (12 atoms, 150 k-points, spin-polarised, 7 steps): 16 s on 16 vCPUs (AMD EPYC).", "PBEsol+U single point with band energies, 3 runs (12 atoms, 280 k-points, spin-polarised): from 13 s (bands at 40 k-points) to 27 s (bands at 261 k-points) on 16 vCPUs (AMD EPYC), summing to 55 s.", "PBEsol+U DFPT permittivity and Born charges with their ground state (12 atoms, 160 k-points, further k-points of its own for the field's response, spin-polarised): 51 s on 16 vCPUs (AMD EPYC).", "phono3py and FourPhonon, phonon Boltzmann transport with three-phonon scattering and randomly sampled four-phonon processes, after a fit of force constants to given forces (12 atoms, 729 three-phonon q-points): 8.9 min on 16 vCPUs (AMD EPYC).", "Together these used 14 vCPU-hours."]}}